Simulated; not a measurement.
{"formula": "Pd2PtCd", "space_group": "Cmmm", "property": "plasma frequency and Fermi velocity", "method": {"name": "r²SCAN", "program": "The DFT code and BoltzTraP2 26.3.1", "known_error": "In our tests on 28 metals, its plasma frequencies missed the measured ones by 13% in the median and were mostly too high, most of all in the magnets Fe and FeSn, at 1.7 and 2.6 times the measured."}, "notes": ["BoltzTraP2 interpolated the bands from 1305 irreducible k-points. The sums over the Fermi surface are at 300 K, without spin–orbit coupling. The plasma frequency is Drude's, unscreened. All electrons are taken to have one mean free path λ, which isn't calculated. Correlations that make electrons heavier are left out."], "values": {"plasma_frequency_eV": 5.97, "rms_fermi_velocity_1e5_m_per_s": 5.96, "resistivity_times_mean_free_path_1e-16_ohm_m2": 8.87, "lowest_plasma_frequency_eV": 5.01, "highest_plasma_frequency_eV": 6.97, "resistivity_times_mean_free_path_along_best_axis_1e-16_ohm_m2": 6.46, "resistivity_times_mean_free_path_along_worst_axis_1e-16_ohm_m2": 12.3}, "structure": {"cell": {"a": 5.853, "b": 7.571, "c": 2.859}, "sites": [["Pd", "4e", 0.25, 0.25, 0], ["Pt", "2c", 0.5, 0, 0.5], ["Cd", "2d", 0, 0, 0.5]], "relaxed_in": "r²SCAN", "starting_structure": "a calculated one from the Alexandria database"}, "ground_state": {"method": "r²SCAN", "program": "dft", "energy_above_hull_meV_per_atom": 7, "magnetic_order": "none"}, "notes_on_the_results": {"notes": ["The plasma frequency is 6.97 eV along c, 5.78 along b and 5.01 along a, with a root mean square of 5.97. On their own k-mesh, these sums have 0.61 states per eV and atom at the Fermi level.", "The resistivity times λ is 6.46 × 10⁻¹⁶ Ω m² along c, 9.81 along b and 12.3 along a, with a harmonic mean of 8.87."]}, "run_times": {"this_property": ["r²SCAN single point with band energies, 4 runs (4 atoms, 704 k-points): from 7 s (bands at 320 k-points) to 9 s (bands at 504 k-points) on 4 vCPUs (AMD EPYC), summing to 32 s.", "r²SCAN single point with band energies (4 atoms, 704 k-points, bands at 1,305 k-points): 5 s on 16 vCPUs (AMD EPYC).", "BoltzTraP2, band interpolation and Boltzmann transport, 3 runs (4 atoms, 8 bands): from 16 s (504 irreducible k-points) to 21 s (1,305 irreducible k-points) on 4 vCPUs (AMD EPYC), summing to 54 s.", "Together these used 7.1 vCPU-minutes."]}}